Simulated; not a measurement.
{"formula": "La5Pt3Cu2Al15", "space_group": "I4mm", "property": "optical response and colour of a metal", "method": {"name": "r²SCAN", "program": "dft", "known_error": "In our tests on 21 metals, its reflectance near 633 nm missed the measured one by 4 percentage points in the median, but by 19 to 28 in copper, TiN and AuAl₂, and in an earlier test by 38 in VN."}, "notes": ["The spectrum is that of independent particles, without local fields or spin–orbit coupling. The free electrons' damping isn't calculated, but taken as 0.1 eV. The transitions between bands are smeared by 0.1 eV, and their lifetimes, which would smooth peaks and dips, are left out.", "A reflectance is a flat surface's at normal incidence, and the colour is that of its mirror reflection in daylight. They and ε are means over polarisations. The film is free-standing and has that mean ε, and the sunlight is AM1.5G. The sphere is far smaller than the wavelength, and a value for a range is a mean over photon energy.", "r²SCAN misplaces the f levels of La, so the transitions from or to them are unreliable.", "The lowest plasmon is taken as the first energy at which ε₁ rises through zero with an ε₂ under 2, or under 5 if that zero is sharp. The strongest peak of energy loss can lie far higher. Over 8 eV ε₁ often grazes zero, so the plasmon can be many eV wide, and another zero could have counted. Its energy hasn't been tested against measurement."], "values": {"unscreened_plasma_energy_of_free_electrons_eV": 3.68, "least_unscreened_plasma_energy_over_polarisations_eV": 2.57, "polarisation_of_plasmon_and_onset": "across c", "lowest_plasmon_eV": 13.48, "interband_onset_eV": null, "reflectance_percent": {"450 nm": 53, "550 nm": 56, "633 nm": 58, "650 nm": 59}, "permittivity_at_633_nm": {"ε1": -4.3, "ε2": 22}, "interband_ε2": {"0.5 eV": 63, "0.75 eV": 48, "1 eV": 30, "1.25 eV": 27, "1.5 eV": 28, "2 eV": 21, "3 eV": 14, "5 eV": 9.2}, "plasmonic_quality_−ε1/ε2_at_633_nm": 0.2, "colour_CIELAB": {"L*": 80, "a*": 2, "b*": 2, "C*": 3}, "sunlight_absorbed_by_an_opaque_piece_percent": 40, "daylight_through_a_10_nm_film_percent": 24, "width_of_hyperbolic_range_eV": 0.0, "absorption_of_a_small_sphere_in_water_um2_per_um3": {"400 to 700 nm": 15, "700 to 1350 nm": 5.1}, "mean_interband_ε2_from_800_to_2500_nm": 37}, "structure": {"cell": {"a": 4.327, "c": 53.664}, "sites": [["La", "2a", 0, 0, 0], ["La", "2a", 0, 0, 0.1986], ["La", "2a", 0, 0, 0.3999], ["La", "2a", 0, 0, 0.5992], ["La", "2a", 0, 0, 0.7988], ["Pt", "2a", 0, 0, 0.3271], ["Pt", "2a", 0, 0, 0.7262], ["Pt", "2a", 0, 0, 0.928], ["Cu", "2a", 0, 0, 0.1261], ["Cu", "2a", 0, 0, 0.5274], ["Al", "2a", 0, 0, 0.0807], ["Al", "2a", 0, 0, 0.2811], ["Al", "2a", 0, 0, 0.4822], ["Al", "2a", 0, 0, 0.6802], ["Al", "2a", 0, 0, 0.8819], ["Al", "4b", 0, 0.5, 0.0498], ["Al", "4b", 0, 0.5, 0.1488], ["Al", "4b", 0, 0.5, 0.2495], ["Al", "4b", 0, 0.5, 0.3504], ["Al", "4b", 0, 0.5, 0.4511]], "relaxed_in": "r²SCAN", "starting_structure": "a guess, made by putting other elements into another crystal's structure, and relaxing or resizing it with learned potentials"}, "ground_state": {"method": "r²SCAN", "program": "dft", "energy_above_hull_meV_per_atom": 0, "magnetic_order": "none"}, "notes_on_the_results": {"notes": ["The free electrons' plasma energy is 3.68 eV (4.1 across c and 2.6 along c). The plasmon is given for light polarised across c, where the crystal conducts best. That polarisation's ε₁ first rises through zero at 1.12 eV, but with an ε₂ of 28 that is too damped to count as a plasmon. The lowest zero that is sharp, or has little loss, is the plasmon at 13.48 eV.", "For light polarised across c, the ε₂ of the transitions between bands is already over 1 at 0.3 eV, the lowest energy that is looked at, so no onset is given. A clear window, in which it stays under 1 just above the plasmon, is looked for only where the plasmon lies under 5 eV.", "At 633 nm, depending on the polarisation, it reflects 62% across c and 52% along c, a contrast of 10 points.", "The absorption of a small sphere of it in water has no strong, clear peak between 0.5 and 5 eV, but rises to 59 μm² per μm³ by 5 eV. The sphere's plasmon needs ε₁ near −3.5 and a small ε₂.", "From 2.10 eV to 2.55 eV, ε₁ is negative for one polarisation and positive for another, and that is the widest of several such stretches. But to count as hyperbolic it has to be larger in size than ε₂ in both, and no such range is 0.05 eV wide. Within that stretch it comes nearest at 2.40 eV, where ε is −4.5 + 16i across c and 1.3 + 16i along c."]}, "run_times": {"this_property": ["r²SCAN single point with independent-particle optics (25 atoms, 121 k-points, 319 bands, k·p interpolation between the k-points): 1.7 min on 16 vCPUs (AMD EPYC)."]}}